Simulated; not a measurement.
{"material": "A free film of wurtzite (P6₃mc) AlN with (11-20) faces, 16 layers of cations thick, at its crystal's own lattice, bare", "series": ["A free film of wurtzite (P6₃mc) AlN with (11-20) faces, at its crystal's own lattice, bare. What changes is the thickness.", "A free film of a compound in the phase wurtzite (P6₃mc) with (11-20) faces, 16 layers of cations thick, at its crystal's own lattice, bare. What changes is the compound."], "method": "Plane-wave PAW DFT in VASP 6.6.1, with static nuclei and a 600 eV cutoff, on a neutral periodic film of Al32N32 with 14 Å of vacuum and a dipole correction. It was cut from the crystal's r²SCAN+rVV10 structure (indexed on a cell of 3.102, 3.102 and 4.970 Å at 90.0°, 90.0° and 120.0°), with a face of 4.970 × 5.372 Å at 90.0°. Energies are on a 2×3 k-mesh that is shifted off Γ. Levels are on a 4×4 one with Γ, which can miss a band's edge, and so are HSE06's energies, as differences from r²SCAN+rVV10's. One-shot HSE06 is HSE06's energy and levels on r²SCAN+rVV10's orbitals, without self-consistency. There is no vibrational energy, substrate or electrode. The learned potential PET-MAD, with an electrostatic term of ours, relaxed 178 arrangements of a face on 1 cut between the layers of cations, with the inside held, and then 10 whole films. With its steps, r²SCAN+rVV10 relaxed 1 structure. No larger cell was searched, and no other phase unless the film fell into it. Every atom was free, with no symmetry. The other functionals' values are single points on that structure and on its crystal's. By our own marks, a film keeps its phase if at most a twentieth of its middle layers' bonds break, as few are new, and as vectors they lie within 0.28 Å of the crystal's on average. A bond that moves by over 1.2 Å counts as broken.", "known_errors": ["r²SCAN+rVV10's bare surface energies, as means over Wulff shapes, against 17 measured on oxides, nearly all by calorimetry on powders: 28% off on average (our mark is 25%), and 7 are too large in size; the changes between them are 79% off (mark 50%), and 37 of 49 go the right way. This missed our marks. The measurements disagree too: monoclinic ZrO2 has 3.45 J/m² by its heat of solution (Radha et al., 2009), and 1.93 by that of adsorbing water (Drazin and Castro, 2015).", "r²SCAN+rVV10's shifts of the outer atoms, against 18 from diffraction on TiO2, Al2O3, MgO and ZnO: 64% off on average (our mark is 40%), and 12 are too large in size; 16 of 18 have the right sign. This missed our marks.", "The crystals' ionisation energies in HSE06, one-shot or self-consistent, against 9 from photoemission on oxides and GaN: 7% off on average (our mark is 10%), and 3 are too large in size; the changes between them are 71% off (mark 50%), and 24 of 27 go the right way. This missed our marks.", "A search with twice the effort, from another seed, found a lower form, by over 0.02 J/m², in 0 of 40 bare films that keep their phase. The largest gain was 0.00 J/m², or 0% of their mean surface energy.", "The records give the forms so found, but a film with no such start may have missed as much.", "In PBEsol, Quantum ESPRESSO's energies for each area differ from VASP's by 1.1% on average, in 82 of our bare films.", "On average over the 39 of our bare AlN films that had both, one-shot HSE06 differs from self-consistent HSE06 by 0.2% in the energy for each area, +0.12 eV (+1.9%) in the ionisation energy and +0.01 eV (+0.3%) in the gap."], "thickness_at_the_crystal's_density_nm": 2.48, "r²SCAN+rVV10_phase": "Of the 64 bonds that its middle has as cut, it has broken 0, and it has made 0 new. As vectors they lie 0.00 Å from the crystal's. The coordination there is 4.0. So it keeps its phase.", "energies": {"about": "The film's energy over that of its crystal, for the area of its two faces, so it's their mean.", "surface_energy_J_per_m2": {"r²SCAN+rVV10": 2.742, "r²SCAN": 2.541, "PBEsol": 2.443, "LDA": 2.58, "one-shot HSE06": 2.451, "spread_as_percent_of_the_main_value": 11}, "the_compound's_usual_phase": "wurtzite (P6₃mc)", "the_film's_energy_over_that_phase's_crystal_meV_per_cation": {"r²SCAN+rVV10": 285.6, "r²SCAN": 264.6, "PBEsol": 254.4, "LDA": 268.6, "one-shot HSE06": 255.3}}, "r²SCAN+rVV10_stress": {"about": "The film's stress beyond its crystal's, as the mean of its two faces. It's positive where a face would shrink, and x is along the cell's first axis.", "surface_stress_N_per_m": {"xx": -0.77, "yy": -0.76, "xy": 0.0}}, "r²SCAN+rVV10_polarisation": {"cations'_mean_shift_against_the_anions_along_x_y_and_the_normal_A": {"in_the_crystal": [0.588, 0.0, 0.0], "in_the_film's_middle": [0.588, 0.0, 0.0]}, "about_that_shift": "The film's is the crystal's, plus the mean change in each middle cation's offset from the centre of the 5 anions that are its nearest in the unstrained crystal.", "that_shift_in_the_middle_along_the_crystal's_as_percent_of_it": 100}, "levels_eV": {"the_top's_vacuum_over_the_bottom's": {"r²SCAN+rVV10": 0.0, "r²SCAN": 0.0, "PBEsol": 0.0, "LDA": 0.0}, "about_the_edges": "Against the vacuum beside each face. The film's own edges are its last filled and first empty levels, wherever in the film they lie. The crystal's edges are those of the bulk, placed by the mean potential at the middle layers' cations, so they leave out surface states and confinement.", "the_film's_own_edges": {"r²SCAN+rVV10": {"top": {"ionisation_energy": 6.11, "electron_affinity": 2.35}, "bottom": {"ionisation_energy": 6.11, "electron_affinity": 2.35}, "gap": 3.76}, "one-shot HSE06": {"top": {"ionisation_energy": 6.71, "electron_affinity": 2.21}, "bottom": {"ionisation_energy": 6.7, "electron_affinity": 2.2}, "gap": 4.5}}, "the_crystal's_edges": {"r²SCAN+rVV10": {"top": {"ionisation_energy": 6.23, "electron_affinity": 1.31}, "bottom": {"ionisation_energy": 6.22, "electron_affinity": 1.31}, "gap": 4.92}, "one-shot HSE06": {"top": {"ionisation_energy": 6.79, "electron_affinity": 1.2}, "bottom": {"ionisation_energy": 6.79, "electron_affinity": 1.19}, "gap": 5.6}}}, "r²SCAN+rVV10_structure": {"about": "Coordinations are Hoppe's effective ones, with their weighted bond lengths. An anion's charge is Bader's, with its hydrogens'. A face's anions are those down to 1.2 Å under its outer layer of cations.", "space_group_within_0.05_A": "Pca2_1", "its_cut_leaves_two_like_faces": true, "the_crystal": {"coordination": 4.0, "bond_A": 1.888, "bader_charge_e": 2.41, "anions": ["2 N on 4 cations at 1.89 Å, -2.41 e"]}, "layers_of_cations_from_the_top": {"coordination": [3.0, 4.0, 4.0, 4.0, 4.0, 4.0, 4.0, 4.0, 4.0, 4.0, 4.0, 4.0, 4.0, 4.0, 4.0, 3.0], "bond_A": [1.807, 1.883, 1.893, 1.887, 1.888, 1.888, 1.888, 1.888, 1.888, 1.888, 1.888, 1.888, 1.887, 1.893, 1.883, 1.807], "bader_charge_e": [2.35, 2.42, 2.41, 2.42, 2.42, 2.42, 2.42, 2.42, 2.42, 2.42, 2.42, 2.42, 2.42, 2.41, 2.42, 2.35]}, "spacings_between_them_A": [1.318, 1.611, 1.536, 1.556, 1.55, 1.552, 1.551, 1.552, 1.551, 1.552, 1.55, 1.556, 1.536, 1.611, 1.318], "their_changes_from_the_crystal's_percent": [-15.0, 3.9, -1.0, 0.4, -0.1, 0.0, 0.0, 0.0, 0.0, 0.0, -0.1, 0.4, -1.0, 3.9, -15.0], "each_face's_anions_and_any_foreign_ones_inside": {"top": ["2 N on 3 cations at 1.81 Å, -2.35 e"], "bottom": ["2 N on 3 cations at 1.81 Å, -2.35 e"]}, "cell_A": [[4.97, 0.0, 0.0], [0.0, 5.372, 0.0], [0.0, 0.0, 37.2]], "fractional_positions": {"N": "0.8749 0.1709 0.8124; 0.3749 0.8365 0.8124; 0.8801 0.6706 0.7712; 0.3801 0.3367 0.7712; 0.8830 0.1720 0.7295; 0.3829 0.8350 0.7295; 0.8822 0.6702 0.6876; 0.3823 0.3366 0.6876; 0.8825 0.1702 0.6460; 0.3825 0.8364 0.6459; 0.8825 0.6700 0.6042; 0.3825 0.3364 0.6042; 0.8824 0.1699 0.5626; 0.3824 0.8364 0.5625; 0.3824 0.3364 0.5208; 0.8824 0.6699 0.5208; 0.3824 0.8364 0.4792; 0.8824 0.1700 0.4792; 0.3824 0.3365 0.4375; 0.8824 0.6700 0.4375; 0.3824 0.8365 0.3958; 0.8824 0.1701 0.3958; 0.3825 0.3365 0.3541; 0.8825 0.6703 0.3540; 0.3822 0.8367 0.3124; 0.8822 0.1704 0.3124; 0.3829 0.3351 0.2705; 0.8830 0.6721 0.2705; 0.8801 0.1707 0.2288; 0.3801 0.8367 0.2288; 0.3749 0.3365 0.1876; 0.8749 0.6709 0.1876", "Al": "0.5193 0.1408 0.8078; 0.0193 0.8667 0.8078; 0.9988 0.3395 0.7723; 0.4987 0.6679 0.7723; 0.5007 0.1692 0.7290; 0.0007 0.8378 0.7290; 0.5006 0.6698 0.6877; 0.0006 0.3370 0.6877; 0.5009 0.1697 0.6459; 0.0008 0.8369 0.6459; 0.0008 0.3366 0.6042; 0.5008 0.6698 0.6042; 0.5007 0.1697 0.5625; 0.0008 0.8367 0.5625; 0.0007 0.3366 0.5209; 0.5007 0.6697 0.5209; 0.0007 0.8366 0.4792; 0.5007 0.1698 0.4791; 0.0008 0.3368 0.4375; 0.5007 0.6698 0.4375; 0.0007 0.8368 0.3958; 0.5008 0.1699 0.3958; 0.0008 0.3370 0.3541; 0.5008 0.6699 0.3541; 0.5005 0.1700 0.3123; 0.0006 0.8372 0.3123; 0.0007 0.3379 0.2710; 0.5007 0.6693 0.2710; 0.4987 0.1679 0.2277; 0.9988 0.8395 0.2276; 0.5193 0.6407 0.1922; 0.0193 0.3666 0.1922"}}, "run_times": ["a crystal's r²SCAN+rVV10 relaxation in VASP, with steps from PET-MAD (4 atoms): 162 s on 8 vCPUs (AMD EPYC).", "a search of the faces with the learned potential PET-MAD, 2 runs (64 atoms): 109 to 138 s each on 16 vCPUs (AMD EPYC).", "a film's r²SCAN+rVV10 relaxation in VASP, with steps from PET-MAD (64 atoms): 344 s on 32 vCPUs (Intel Xeon).", "a film's single points in VASP, in r²SCAN+rVV10, r²SCAN, PBEsol and the LDA, with Bader's charges by critic2 (64 atoms): 635 s on 32 vCPUs (Intel Xeon).", "a film's one-shot HSE06 single point in VASP, after one in r²SCAN+rVV10 (64 atoms): 1,114 s on 32 vCPUs (AMD EPYC).", "a crystal's single points in VASP, in r²SCAN+rVV10, r²SCAN, PBEsol and the LDA, with Bader's charges by critic2, 2 runs (4 atoms): 127 to 229 s each on 8 vCPUs (AMD EPYC, Intel Xeon).", "a crystal's one-shot HSE06 single point in VASP, after one in r²SCAN+rVV10, 2 runs (4 atoms): 73 to 125 s each on 8 vCPUs (AMD EPYC, Intel Xeon)."]}